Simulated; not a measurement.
{"material": "amorphous SiO₂/largely crystalline HfO₂ with an oxide layer of Eu, at 3.6×10¹⁴ cations/cm²", "family": "thinner and thicker dipole layers between amorphous silica and largely crystalline hafnia", "design": {"dopant": "Eu", "codopant": null, "share": 50, "cations": 4}, "added_cations_1e14_per_cm2": {"Eu": 3.63}, "method": "Learned potentials made this structure. NEP89 quenched the two films, and PET-MAD relaxed them, and then, with every mass set to 25 u, melted the middle of the stack at 5000 K, held it at 3200 K for 4.5 ps, cooled it to 1400 K in 9 ps and then to 100 K, and relaxed it. r²SCAN in VASP at 420 eV (PAW, Γ point, dipole correction) then relaxed it for up to 12 steps, towards 0.12 eV/Å. Atoms tagged 0 stayed where the potentials put them, and those tagged 2 moved as one body. A threshold shift is the vacuum step of a blank, which is the same stack with a layer of HfO₂, less this stack's. The learned potential is poor for open 4f shells, so it melted Y in place of Eu, and only the DFT relaxation tells the two apart. There Eu is trivalent, with its 4f electrons held in the core, so their levels are left out of the gap. Our DFT code has no PAW file of Eu, Gd or Yb with 4f in the core, so VASP calculated these cells. The undoped ones are our DFT code's. The blank's layer has as many cations as this one. What HSE06 adds to the blank is taken from a blank with eight. No cell was tested for whether bonds still join the silica to the hafnia.", "check_against_measurements": "At this dose the method failed its check. With La, Al and Y, mean shifts from the blank were 0.165 V off, where predicting no shift gives 0.166, though the three came out in the measured order. From the stack with no layer, which wasn't the check's zero, they were 0.05 V off. The measured values were interpolated or scaled from other doses, and the other elements and quantities are unchecked at this one. No measured shift was compared for Eu.", "limits": "There is no silicon channel, gate metal or fixed charge, and the layer was put at the interface by hand. The potentials have no explicit long-range electrostatics. PET-MAD's energies favour large dipoles more than r²SCAN's do, so it probably exaggerates differences between layers. The slab's free faces can set its gap. The melt's height is fixed by an assumed volume for each oxide, which the added thickness mostly repeats.", "note": "This is one small glass. Its step scatters from glass to glass by 0.6 to 1.2 V, depending on the layer, so only the mean of many is a prediction. A state's shares are of its weight inside VASP's PAW spheres, and another division would give other shares.", "zero_of_the_shifts": "The blank only adds HfO₂ to HfO₂, which should shift nothing, yet its vacuum step lies 0.21 ± 0.05 V from that of the stack with no layer, for an unknown cause. So the zero of these shifts is unsure by about that much, and those from the blank were mostly more negative than the measured ones.", "threshold_shift_of_all_cells_V": {"mean": -0.26, "standard_error": 0.078, "cells": 127, "mean_from_the_stack_with_no_layer": -0.049}, "r2SCAN": {"vacuum_step_hafnia_less_silica_eV": -0.94, "slab_gap_eV": 4.15, "highest_filled_state_shares": {"O": 0.91, "Si": 0.0, "Hf": 0.08, "Eu": 0.01}, "lowest_empty_state_shares": {"O": 0.13, "Si": 0.0, "Hf": 0.87, "Eu": 0.0}, "threshold_shift_V": -0.457, "largest_force_left_eV_per_angstrom": 0.303, "dopants": {"Eu": {"effective_coordination_number": 5.8, "oxygen_bond_angstrom": 2.367, "share_of_its_oxygens_on_Si": 0.57, "share_of_its_oxygens_on_Hf": 0.67}}, "Si_O_Si_bridges": 41, "oxygens_on_one_Si": 14, "O_O_bonds": 0}, "structure_from_the_learned_potentials": {"cell_angstrom": [10.5, 10.5, 28.0], "elements": "O Si Si Si O O O Si O O O Si Si O Si O Si Si Si O Si O O Si O O O Si Si O O O O O Si O O Si O O Si O O O O Si O O Si O O O O Si O Si O O O Si Si O O Si O O O O O O O O O O O O O O O Hf O O O Hf O O O Hf O O Hf O Hf O O O O Hf O O O Hf O O Hf O O Hf Hf Hf O O O Hf O Hf O O O O O Hf Hf Hf Hf O O O Hf Hf O O Hf O O O Hf Hf Hf O Hf O O O Eu O Eu Eu O O O O O Eu", "tags": "0011110000011011100100011010011000111010011111001101010011111000110111101221211111121212122121112112222112212112212122121212211112221222112122211111111111", "positions_angstrom": [[3.377, 3.662, 5.948], [4.443, 4.417, 6.931], [7.223, 6.602, 9.114], [4.248, 0.705, 15.393], [10.066, 8.366, 12.188], [9.888, 9.195, 16.199], [4.053, 10.207, 8.396], [3.452, 9.07, 7.393], [10.32, 10.194, 5.761], [0.429, 7.787, 7.044], [9.6, 4.135, 7.259], [7.122, 1.154, 14.472], [4.196, 10.077, 10.027], [0.727, 4.237, 5.304], [6.624, 4.206, 10.973], [5.714, 8.7, 12.51], [2.685, 7.296, 10.735], [1.226, 7.245, 8.393], [0.24, 4.218, 8.378], [5.0, 3.861, 11.005], [5.361, 7.169, 6.876], [0.87, 9.965, 8.216], [9.397, 2.346, 5.27], [9.989, 0.228, 15.615], [1.14, 1.262, 9.706], [4.699, 8.564, 6.489], [7.958, 9.553, 11.456], [9.644, 3.925, 5.672], [10.428, 0.563, 8.891], [5.916, 0.757, 15.529], [9.195, 0.997, 9.907], [4.219, 6.012, 6.809], [7.773, 5.666, 7.903], [6.551, 6.678, 5.884], [2.175, 1.782, 10.773], [7.509, 3.106, 10.162], [10.091, 3.616, 9.719], [0.819, 9.331, 6.716], [3.747, 1.86, 14.335], [2.749, 7.837, 8.231], [1.814, 3.294, 6.15], [8.386, 7.491, 9.902], [1.557, 1.507, 12.244], [10.222, 1.253, 16.835], [9.28, 2.755, 12.042], [6.439, 7.477, 13.319], [6.019, 4.172, 6.539], [0.948, 5.666, 8.489], [6.48, 9.995, 11.885], [5.718, 10.31, 10.493], [9.992, 1.498, 7.638], [8.547, 0.466, 14.847], [1.41, 1.772, 5.74], [3.753, 4.307, 10.014], [2.364, 9.515, 6.265], [7.235, 5.285, 6.394], [5.315, 6.406, 13.741], [3.459, 0.812, 10.737], [1.21, 7.584, 10.011], [9.041, 2.576, 10.475], [8.662, 8.104, 11.442], [4.112, 3.984, 8.456], [5.928, 7.349, 8.404], [10.37, 1.303, 6.056], [2.389, 7.202, 12.324], [2.552, 3.327, 10.476], [1.483, 3.366, 7.748], [7.828, 7.106, 12.492], [3.585, 8.667, 10.585], [6.619, 5.64, 10.238], [6.584, 0.688, 12.976], [8.346, 4.826, 5.277], [2.644, 4.098, 13.315], [3.278, 5.179, 20.912], [10.276, 10.428, 20.909], [8.473, 1.644, 18.985], [6.776, 7.706, 20.722], [10.102, 6.695, 16.991], [0.98, 7.657, 14.466], [3.241, 7.827, 18.59], [7.041, 8.102, 14.703], [1.662, 5.248, 15.565], [0.75, 0.354, 14.557], [10.277, 3.705, 22.298], [3.611, 6.62, 16.992], [8.525, 2.411, 22.669], [1.736, 6.337, 19.007], [1.527, 1.042, 21.192], [1.844, 3.42, 17.97], [5.026, 7.664, 22.677], [3.278, 3.703, 22.295], [9.916, 4.17, 17.821], [5.028, 1.04, 21.192], [8.342, 6.482, 19.026], [1.51, 1.177, 19.12], [8.324, 9.102, 18.475], [3.275, 2.452, 20.708], [1.739, 2.384, 13.979], [5.015, 8.768, 17.866], [1.531, 4.851, 22.729], [3.277, 10.425, 20.906], [8.527, 6.297, 21.209], [1.526, 2.411, 22.662], [7.022, 4.352, 12.516], [10.157, 8.374, 18.098], [8.527, 10.108, 22.726], [10.278, 5.181, 20.916], [6.753, 7.927, 18.667], [10.276, 8.96, 22.304], [8.884, 3.901, 13.687], [8.452, 5.348, 15.237], [5.027, 2.41, 22.664], [10.269, 2.456, 20.711], [8.387, 5.412, 17.25], [5.027, 4.85, 22.727], [10.416, 2.28, 18.469], [10.268, 7.708, 20.723], [8.524, 7.665, 22.684], [5.115, 1.083, 19.086], [6.776, 2.454, 20.709], [6.603, 6.634, 17.042], [8.526, 1.044, 21.194], [6.598, 2.361, 18.71], [5.029, 6.292, 21.205], [6.778, 3.703, 22.297], [4.722, 3.53, 18.59], [3.581, 1.146, 16.799], [10.141, 5.546, 13.243], [5.114, 5.148, 17.485], [3.277, 8.959, 22.301], [6.779, 5.179, 20.914], [1.528, 10.106, 22.723], [1.183, 5.231, 17.416], [5.026, 10.106, 22.724], [1.524, 7.664, 22.676], [8.529, 4.852, 22.73], [1.52, 5.806, 13.695], [3.28, 2.052, 18.507], [6.777, 8.958, 22.303], [7.015, 4.014, 17.664], [1.527, 6.294, 21.206], [6.778, 10.426, 20.909], [3.275, 7.704, 20.72], [5.036, 6.502, 19.175], [4.975, 7.993, 15.731], [3.364, 5.879, 10.251], [9.291, 7.328, 14.602], [1.42, 9.185, 13.17], [1.586, 8.88, 18.248], [0.004, 3.105, 14.52], [3.835, 9.696, 14.936], [7.275, 2.755, 14.484], [4.804, 4.402, 15.761], [5.034, 4.052, 13.768]]}, "structure_after_r2SCAN": {"cell_angstrom": [10.5, 10.5, 28.0], "elements": "O Si Si Si O O O Si O O O Si Si O Si O Si Si Si O Si O O Si O O O Si Si O O O O O Si O O Si O O Si O O O O Si O O Si O O O O Si O Si O O O Si Si O O Si O O O O O O O O O O O O O O O Hf O O O Hf O O O Hf O O Hf O Hf O O O O Hf O O O Hf O O Hf O O Hf Hf Hf O O O Hf O Hf O O O O O Hf Hf Hf Hf O O O Hf Hf O O Hf O O O Hf Hf Hf O Hf O O O Eu O Eu Eu O O O O O Eu", "tags": "0011110000011011100100011010011000111010011111001101010011111000110111101221211111121212122121112112222112212112212122121212211112221222112122211111111111", "positions_angstrom": [[3.377, 3.662, 5.948], [4.443, 4.417, 6.931], [7.187, 6.554, 9.128], [3.979, 0.392, 15.326], [9.962, 8.103, 12.36], [9.658, 8.857, 16.181], [4.053, 10.207, 8.396], [3.452, 9.07, 7.393], [10.32, 10.194, 5.761], [0.429, 7.787, 7.044], [9.6, 4.135, 7.259], [6.884, 0.859, 14.471], [4.103, 10.087, 10.041], [0.727, 4.237, 5.304], [6.553, 4.104, 10.894], [5.595, 8.415, 12.414], [2.606, 7.27, 10.754], [1.226, 7.245, 8.393], [0.24, 4.218, 8.378], [4.923, 3.792, 10.957], [5.361, 7.169, 6.876], [0.87, 9.965, 8.216], [9.397, 2.346, 5.27], [9.728, -0.098, 15.591], [1.106, 1.25, 9.742], [4.699, 8.564, 6.489], [7.88, 9.369, 11.55], [9.644, 3.925, 5.672], [10.428, 0.563, 8.891], [5.641, 0.465, 15.509], [9.143, 0.924, 9.853], [4.219, 6.012, 6.809], [7.773, 5.666, 7.903], [6.551, 6.678, 5.884], [2.122, 1.805, 10.816], [7.441, 3.046, 10.034], [10.043, 3.581, 9.69], [0.819, 9.331, 6.716], [3.509, 1.564, 14.291], [2.749, 7.837, 8.231], [1.814, 3.294, 6.15], [8.354, 7.383, 9.951], [1.502, 1.514, 12.278], [9.87, 0.927, 16.815], [9.16, 2.624, 11.958], [6.281, 7.193, 13.253], [6.019, 4.172, 6.539], [0.948, 5.666, 8.489], [6.361, 9.751, 11.882], [5.641, 10.154, 10.5], [9.992, 1.498, 7.638], [8.276, 0.112, 14.831], [1.41, 1.772, 5.74], [3.685, 4.307, 9.992], [2.364, 9.515, 6.265], [7.235, 5.285, 6.394], [5.145, 6.097, 13.586], [3.459, 0.897, 10.711], [1.147, 7.576, 10.002], [8.968, 2.511, 10.387], [8.603, 7.92, 11.522], [4.112, 3.984, 8.456], [5.928, 7.349, 8.404], [10.37, 1.303, 6.056], [2.287, 7.01, 12.315], [2.456, 3.358, 10.452], [1.483, 3.366, 7.748], [7.714, 6.877, 12.489], [3.388, 8.731, 10.654], [6.544, 5.559, 10.203], [6.327, 0.416, 12.99], [8.346, 4.826, 5.277], [2.534, 3.911, 13.231], [2.894, 4.734, 20.809], [9.893, 9.983, 20.806], [8.099, 1.235, 18.909], [6.393, 7.262, 20.619], [9.798, 6.305, 16.923], [1.011, 7.313, 14.587], [2.881, 7.382, 18.522], [6.778, 7.782, 14.692], [1.373, 4.625, 15.427], [0.521, 0.076, 14.597], [9.894, 3.26, 22.194], [3.194, 6.154, 16.943], [8.142, 1.967, 22.566], [1.352, 5.908, 18.924], [1.144, 0.597, 21.088], [1.498, 3.027, 17.911], [4.643, 7.219, 22.574], [2.894, 3.259, 22.191], [9.598, 3.806, 17.747], [4.645, 0.596, 21.088], [7.969, 6.036, 18.943], [1.13, 0.784, 19.036], [7.986, 8.639, 18.378], [2.892, 2.008, 20.605], [1.566, 2.33, 14.045], [4.657, 8.312, 17.795], [1.148, 4.407, 22.625], [2.894, 9.981, 20.803], [8.144, 5.852, 21.106], [1.143, 1.966, 22.559], [6.954, 4.147, 12.443], [9.847, 7.95, 18.072], [8.144, 9.663, 22.622], [9.894, 4.736, 20.813], [6.413, 7.488, 18.586], [9.893, 8.516, 22.201], [8.709, 3.632, 13.644], [8.2, 5.031, 15.164], [4.644, 1.965, 22.56], [9.886, 2.012, 20.607], [8.053, 4.999, 17.162], [4.644, 4.406, 22.624], [10.05, 1.93, 18.43], [9.885, 7.263, 20.62], [8.141, 7.22, 22.581], [4.736, 0.666, 19.008], [6.392, 2.01, 20.606], [6.262, 6.212, 16.965], [8.143, 0.6, 21.091], [6.235, 1.924, 18.602], [4.646, 5.848, 21.102], [6.395, 3.259, 22.194], [4.37, 3.078, 18.456], [3.245, 0.779, 16.706], [10.035, 5.25, 13.245], [4.781, 4.727, 17.432], [2.894, 8.515, 22.198], [6.396, 4.735, 20.811], [1.145, 9.662, 22.619], [0.875, 4.815, 17.295], [4.643, 9.662, 22.62], [1.141, 7.22, 22.573], [8.146, 4.408, 22.626], [1.39, 5.573, 13.662], [2.9, 1.634, 18.436], [6.394, 8.514, 22.2], [6.68, 3.608, 17.606], [1.144, 5.849, 21.102], [6.395, 9.982, 20.806], [2.892, 7.26, 20.617], [4.668, 6.065, 19.081], [4.658, 7.513, 15.629], [3.339, 5.895, 10.206], [9.148, 7.065, 14.591], [1.498, 9.021, 13.384], [1.256, 8.468, 18.224], [-0.312, 2.686, 14.486], [3.544, 9.391, 14.806], [7.057, 2.46, 14.43], [4.517, 4.184, 15.639], [4.928, 3.706, 13.643]]}, "run_times": ["melt and quench of 2 cells with the learned potential PET-MAD, 64 runs (154 atoms): 1,886 to 5,614 s each on 4 vCPUs (AMD EPYC, Intel Xeon).", "r²SCAN relaxation in VASP, 127 runs (154 atoms): 874 to 3,984 s each on 16 vCPUs (AMD EPYC, Intel Xeon).", "HSE06 single point in VASP, 4 runs (154 atoms): 1,485 to 1,872 s each on 16 vCPUs (AMD EPYC, Intel Xeon)."]}